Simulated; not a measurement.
{"formula": "MnAu2F8", "space_group": "P-1", "property": "refractive index and optical absorption", "method": {"name": "r²SCAN+U+rVV10 by independent particles, moved to HSE06's gap, without excitons, local fields, phonons or spin–orbit coupling", "program": "dft", "known_error": "We have no test on magnets, and in our tests on 54 other crystals with direct gaps over 1.2 eV, it missed the refractive index measured below the gap by 3% on average."}, "notes": ["In a magnet one shift for all transitions is crude, and those within an ion's own shell, which colour many such crystals, are missing. Local fields would lower the index and the absorption most for light polarised perpendicular to its layers. In our tests on four layered semiconductors, that index less the one within the layers was 0.2 to 0.6 too high, so a large birefringence may be half the real one, and a small one many times too small or of the wrong sign. If p, d or f levels of Au form a band edge, spin–orbit coupling mixes them, which can brighten a weak or forbidden transition, though not one that parity forbids.", "Spin–orbit coupling, which is left out, narrows the band gap by an estimated 0.05 eV, and may move the onsets by as much.", "The onsets share the error of HSE06's gap. In our tests on 44 magnetic insulators of 3d metals, HSE06 missed the measured gap, mostly an edge of absorption, by 0.7 eV on average, and was usually too wide.", "The remaining notes are on the crystal's structure and ground state.", "A non-collinear magnetic order, of which none was calculated, may be lower.", "In our tests on five chlorides and bromides, the gap in r²SCAN with a U was up to 1.5 eV too narrow. We have tested no fluoride, whose gap may be several eV too narrow.", "r²SCAN+U+rVV10 can choose the wrong magnetic order, or give one to a crystal that really has none."], "caution": "Some of these results are doubtful; see the notes after them.", "values": {"refractive_index_at_long_wavelengths": 2.22, "electronic_permittivity": 5.27, "refractive_index_at_589_nm": 1.35, "refractive_index_at_589_nm_by_polarisation": {"at 42° from b": 0.62, "at 47° from a": 1.6, "at 43° from c": 1.82}, "birefringence_at_long_wavelengths": 1.358, "birefringence_at_589_nm": 1.199, "abbe_number": null, "onset_of_direct_absorption_at_1_per_μm_eV": 1.3, "onset_above_band_gap_eV": 0.0, "onset_of_direct_absorption_at_10_per_μm_eV": 1.31, "direct_absorption_at_589_nm_per_μm": 14, "efficiency_of_an_ideal_solar_cell_0.5_μm_thick_by_direct_absorption_percent": 33.0}, "structure": {"cell": {"a": 4.613, "b": 6.176, "c": 6.18, "alpha": 91.98, "beta": 77.57, "gamma": 64.7}, "sites": [["Mn", "1a", 0, 0, 0], ["Au", "2i", 0.4496, 0.3268, 0.6813], ["F", "2i", -0.0163, 0.7945, 0.7981], ["F", "2i", 0.2246, 0.1116, 0.729], ["F", "2i", 0.3265, 0.4519, 0.3971], ["F", "2i", 0.4201, 0.7507, 0.0311]], "relaxed_in": "r²SCAN+U+rVV10 (U = 1.7 eV on Mn)", "starting_structure": "a calculated one from the Alexandria database"}, "ground_state": {"method": "r²SCAN+U+rVV10", "program": "dft", "energy_above_hull_meV_per_atom": 78, "magnetic_order": "antiferromagnetic"}, "notes_on_the_results": {"notes": ["Every transition is moved up by 0.58 eV, which makes the least direct gap 1.30 eV, as in HSE06. That is also its band gap.", "The transition across r²SCAN+U+rVV10's least direct gap is weak: its Kane energy 2|p|²/m is 0.02 eV, as a mean over polarisations. No transition at that point up to 3.0 eV higher has a mean Kane energy of 1 eV. But absorption is strong just above that gap, so the transition across the least direct gap doesn't describe the edge.", "The polarisations' onsets lie close together: their spread, from where one reaches 1 per μm to where all do, is 0.05 eV.", "Up to 8 eV, the mean ε₂, smoothed by 0.1 eV, has peaks of 12 at 1.4 eV, 0.79 at 2.6 eV, 3.0 at 5.6 eV and 2.6 at 7.0 eV.", "Light of 589 nm lies above the direct gap, so the index there is the real part of a complex one, which we haven't tested and which can change fast with the wavelength. The mean index rises by 0.0975 from 656 to 486 nm, for an Abbe number of 3.5, which doesn't count, since the crystal absorbs at or near those wavelengths.", "The mean indices, the absorption, its onsets and the efficiency are from n and k averaged over the three principal polarisations, whose permittivities are the eigenvalues of the complex tensor. The electronic permittivity is the mean of those eigenvalues in the static limit, and so needn't be the mean index squared. At 589 nm the three polarisations have indices of 0.63, 1.60 and 1.82, and coefficients 4πk/λ of 41, 0.74 and 1.0 per μm. Where the polarisations differ much, a real film or powder can be far from their mean, depending on its grains' size and orientation. For the first polarisation, ε₁ is negative, and a flat face would reflect 61% of the light, so the coefficient says how fast light dies away inside the crystal, and not how much of a beam is absorbed. Strong transitions at lower photon energies push at least one polarisation's ε₁ near or below zero there. Local fields and those transitions' lifetimes would move and weaken that resonance, so the values at this wavelength are only rough.", "Sunlight (AM1.5G) offers 35.8 mA/cm² above the band gap of 1.30 eV, of which a film 500 nm thick on a mirror, with no reflection at its front, absorbs 35.6. With only the radiative loss of a perfect absorber with that gap, a film's efficiency would be 33.0%.", "The remaining notes are on the crystal's structure and ground state.", "Another structure of this formula, one built by analogy with a form of NiAu₂F₈, in space group P2_1/c, lies 58 meV per atom below the crystal."]}, "run_times": {"this_property": ["HSE06 single point with band energies (22 atoms, 30 k-points, bands at 8 k-points, spin-polarised): 87 s on 16 vCPUs (Intel Xeon).", "r²SCAN+U+rVV10 single point with independent-particle optics (22 atoms, 308 k-points, 185 bands, k·p interpolation between the k-points, spin-polarised): 3.2 min on 16 vCPUs (AMD EPYC).", "r²SCAN+U+rVV10 single point with independent-particle optics (22 atoms, 308 k-points, 1 k-point for the optics, 39 empty bands, spin-polarised): 3.0 min on 16 vCPUs (AMD EPYC).", "Together these used 2.0 vCPU-hours."]}}